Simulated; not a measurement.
{"formula": "FeSO4", "space_group": "Pnma", "property": "relaxed structure and ground state", "method": {"name": "r²SCAN", "program": "VASP 6.6.1", "in_general": "The crystal is relaxed with density functional theory in VASP, a plane-wave PAW code, using r²SCAN, a meta-GGA functional, with spin. DFT starts from a learned potential's guess (PET-MAD or PET-OMat) where that lies near the starting structure, and from the starting structure too where the guess goes far. A few collinear magnetic orders are tried wherever a moment survives, and the relaxation keeps the starting symmetry unless such an order lowers it. All this is at 0 K, for perfectly ordered crystals, without zero-point energy, spin–orbit coupling, a Hubbard U or long-range dispersion forces. VASP gives the energies, forces and stresses, and our own optimiser moves the atoms and the cell, with the stress corrected for the finite cutoff."}, "values": {"volume_Å3_per_atom": 11.8, "density_g_per_cm3": 3.56, "formation_energy_eV_per_atom": -1.471, "cohesive_energy_eV_per_atom": 4.61, "band_gap_eV": 1.13, "least_direct_gap_eV": 1.14, "magnetic_order": "antiferromagnetic", "net_spin_moment_μB_per_formula_unit": 0.0, "largest_atomic_spin_moment_μB": 3.39}, "structure": {"cell": {"a": 8.704, "b": 6.787, "c": 4.795}, "sites": [["Fe", "4a", 0, 0, 0], ["S", "4c", 0.1776, 0.25, 0.4749], ["O", "4c", 0.1206, 0.25, 0.766], ["O", "4c", 0.3495, 0.25, 0.4675], ["O", "8d", 0.1253, 0.0701, 0.3345]], "relaxed_in": "r²SCAN", "starting_structure": "a measured one from the Crystallography Open Database", "before_relaxation": {"space_group": "Pnma", "cell": {"a": 8.704, "b": 6.801, "c": 4.787}, "sites": [["Fe", "4a", 0, 0, 0], ["S", "4c", 0.1782, 0.25, 0.4766], ["O", "4c", 0.1222, 0.25, 0.7681], ["O", "4c", 0.3496, 0.25, 0.4686], ["O", "8d", 0.1259, 0.0708, 0.3377]]}}, "measured": ["Measured at an unlisted temperature: a = 8.704 Å, b = 6.801 Å and c = 4.787 Å (Weil, Acta Crystallographica E, 2007; COD 2216658). The relaxed volume is the same. In the measured cell, the relaxed fractional coordinates put every atom within 0.02 Å of its measured place."], "notes_on_the_results": {"notes": ["Relaxed FeSO₄: space group Pnma, 24 atoms in the primitive cell, 11.80 Å³ per atom, 3.56 g/cm³", "Neighbours: Fe has 6 O (2 at 2.00, 2 at 2.15 and 2 at 2.29 Å) [FeO₆ octahedron, uneven bonds, angles 74 to 106°]. S has 4 O (2 at 1.47, 1 at 1.48 and 1 at 1.50 Å). O1 has 1 S at 1.48 Å and 2 Fe at 2.29 Å. O2 has 1 S at 1.50 Å and 2 Fe at 2.15 Å. O3 has 1 S at 1.47 Å and 1 Fe at 2.00 Å (S–O–Fe 137°). The shortest Fe–Fe distance is 3.39 Å.", "Formation energy: −1.471 eV per atom, from ferromagnetic bcc Fe (space group Im-3m), orthorhombic S₈ (space group Fddd) and O₂ molecules.", "Cohesive energy: 4.61 eV per atom, from free atoms. The elements' own are Fe 4.66, S 2.93, O 2.81.", "Magnetism: antiferromagnetic, with no net moment. Spins are parallel out to 4.79 Å, and opposed in all of the Fe–Fe pairs at 4.97 Å and in none at 5.87 Å. The spins form alternating (100) layers, 4.4 Å apart. The moments within atomic spheres, whose radii are about 0.4 of each atom's shortest bond and so grow with it, are Fe ±3.39, O1 ±0.04, O2 ±0.04, O3 ±0.03 μB.", "No state is clearly lower than this one, of those found from 14 collinear starts. On the structure relaxed from parallel spins, rougher runs with fewer k-points give the states these energies in meV per Fe, by the share of Fe–Fe pairs that are opposed: none at 3.39 Å, all at 4.79 Å and half at 4.97 Å, −15.3; half at 3.39 Å, none at 4.79 Å and half at 4.97 Å, −10.1; half at 3.39 Å, none at 4.79 Å and all at 4.97 Å, −8.7; half at 3.39 Å, all at 4.79 Å and half at 4.97 Å, −8.0; this order (none at 3.39 Å, none at 4.79 Å and all at 4.97 Å), −6.4; all at 3.39 Å, none at 4.79 Å and none at 4.97 Å, −5.1; parallel, 0. With the full k-points, and relaxed only where that promised a gain, this state lies 6.4 meV per Fe below parallel spins. Relaxing this order promised next to no gain, so its structure is the one to which the parallel start relaxed. The list leaves out further states, from −5.1 up.", "Band gap (r²SCAN): 1.13 eV, indirect, from the zone-boundary point k = (0.5, 0, 0) to the zone-boundary point k = (0, 0, 0.5). The least direct gap is 1.14 eV, at the zone-boundary point k = (0, 0, 0.5). Here k is in the reciprocal axes of the conventional cell."]}, "run_times": {"this_calculation": ["VASP, r²SCAN single point, 16 runs (light settings): from 4.3 min (24 atoms, 16 k-points) to 55 min (48 atoms, 8 k-points, spin-polarised) on 4 vCPUs (AMD EPYC), summing to 6.1 h.", "VASP, r²SCAN single point, 7 runs (spin-polarised): from 9.9 min (24 atoms, 80 k-points) to 67 min (48 atoms, 54 k-points) on 16 vCPUs, summing to 2.9 h.", "The learned potential PET-OMat, finite-difference Hessian to precondition DFT's relaxation (24 atoms): 10 s on 4 vCPUs (Intel Xeon).", "VASP, r²SCAN relaxation (24 atoms, 24 k-points, spin-polarised, 4 steps): 13 min on 16 vCPUs (Intel Xeon).", "VASP, r²SCAN single point with band energies (24 atoms, 96 k-points, bands at 174 k-points, spin-polarised): 77 min on 16 vCPUs (AMD EPYC).", "Together these used 95 vCPU-hours."]}}